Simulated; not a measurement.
{"formula": "LuPdGe", "space_group": "Imm2", "property": "relaxed structure and formation energy", "method": {"name": "r²SCAN", "program": "dft", "known_error": "On alloys and other crystals with few anions or none in our tests, it missed measured formation enthalpies by 0.05 eV per atom and volumes by 1.5% on average. Its competing phases and elements may have used any of our builds. Put on one zero, their energies agreed within 0.13 meV per atom in nine of ten, but about one magnetic run in fifty ended in another state."}, "notes": ["A learned potential took the relaxation's first steps, and DFT finished it. No distortion of lower symmetry was looked for, except any that an order of spins or orbitals brings, so the crystal may be unstable against one.", "The hull is built from a list of measured and predicted phases of these elements, in the same method. Most of those were relaxed by a learned potential and then loosely by DFT, which in a few left the potential's cell as it was.", "In our tests the cohesive energies of 22 transition metals missed by 0.4 eV per atom on average, and a compound carries its elements' errors in proportion.", "The states at the Fermi level are averaged over about 0.1 eV.", "A label such as Lu1 counts that element's sites, in the structure's order.", "The formation energy is relative to hcp Lu (ferromagnetic in r²SCAN, unlike the real metal; the moments lower that metal by about 25 meV per Lu atom), fcc Pd (ferromagnetic in r²SCAN, unlike the real metal; the moments lower that metal by about 10 meV per Pd atom) and diamond Ge."], "values": {"formation_energy_eV_per_atom": -0.994, "energy_above_hull_meV_per_atom": 0, "cohesive_energy_eV_per_atom": 5.1, "band_gap_eV": 0.0, "states_at_fermi_level_per_eV_per_atom": 0.33, "unenhanced_sommerfeld_coefficient_mJ_per_K2_per_mol_of_atoms": 0.78, "density_g_per_cm3": 10.6, "volume_Å3_per_atom": 18.49, "magnetic_order": "none", "dimensions_of_bonding": 3, "is_polar": true, "nearest_neighbours_Å": {"Pd–Ge": 2.52, "Lu–Pd": 2.9, "Lu–Ge": 2.93}, "neighbours": {"Lu1": "6 Ge (4 at 3.01 and 2 at 3.18 Å), 6 Pd (4 at 3.07 and 2 at 3.08 Å) and 2 Lu at 3.45 Å", "Lu2": "6 Ge (2 at 2.93 and 4 at 2.96 Å), 6 Pd (2 at 3.17 and 4 at 3.19 Å) and 2 Lu at 3.48 Å", "Lu3 and Lu4": "6 Pd at 2.90 to 3.16 Å, 6 Ge at 2.98 to 3.26 Å and 2 Lu at 3.45 to 3.48 Å", "Pd1 and Pd2": "4 Ge at 2.52 to 2.83 Å and 6 Lu at 2.96 to 3.19 Å", "Pd3": "3 Ge (2 at 2.52 and 1 at 2.54 Å), 6 Lu (1 at 2.90, 4 at 3.07 and 1 at 3.17 Å) and 1 Pd at 2.96 Å", "Ge1": "3 Pd (2 at 2.52 and 1 at 2.58 Å), 1 Ge at 2.68 Å and 6 Lu at 2.96 to 3.18 Å", "Ge2": "4 Pd (2 at 2.52, 1 at 2.55 and 1 at 2.71 Å) and 6 Lu at 2.98 to 3.24 Å", "Ge3": "4 Pd (3 at 2.54 and 1 at 2.83 Å) and 6 Lu at 2.93 to 3.26 Å"}, "lowest_mixture_of_other_formulas": [{"formula": "Lu3Pd2Ge3", "space_group": "Cmcm", "share_of_atoms": 0.667, "formation_energy_eV_per_atom": -0.962, "structure_is_by_analogy": true}, {"formula": "LuPd2Ge", "space_group": "Pnma", "share_of_atoms": 0.333, "formation_energy_eV_per_atom": -0.907, "structure_is_from": "the Materials Project"}], "energy_above_that_mixture_meV_per_atom": -51}, "structure": {"cell": {"a": 4.321, "b": 20.444, "c": 7.536}, "sites": [["Lu", "2a", 0, 0, 0], ["Lu", "2b", 0, 0.5, 0.0833], ["Lu", "4d", 0, 0.1664, 0.0757], ["Lu", "4d", 0, 0.3325, 0.9979], ["Pd", "4d", 0, 0.1052, 0.707], ["Pd", "4d", 0, 0.2689, 0.3641], ["Pd", "4d", 0, 0.4277, 0.7119], ["Ge", "4d", 0, 0.0655, 0.3822], ["Ge", "4d", 0, 0.2378, 0.6924], ["Ge", "4d", 0, 0.4074, 0.3798]], "relaxed_in": "r²SCAN", "before_relaxation": {"source": "a calculated one from the Materials Project", "space_group": "Imm2", "cell": {"a": 4.37, "b": 20.662, "c": 7.609}, "sites": [["Lu", "2a", 0, 0, 0], ["Lu", "2b", 0, 0.5, 0.0828], ["Lu", "4d", 0, 0.1665, 0.0765], ["Lu", "4d", 0, 0.333, 0.9985], ["Pd", "4d", 0, 0.1051, 0.7088], ["Pd", "4d", 0, 0.2681, 0.366], ["Pd", "4d", 0, 0.4274, 0.7128], ["Ge", "4d", 0, 0.0657, 0.3827], ["Ge", "4d", 0, 0.237, 0.6934], ["Ge", "4d", 0, 0.4079, 0.38]]}}, "notes_on_the_results": {"notes": ["Another structure of this formula, one built by analogy with a form of HoPdGe, in space group Pmmn, lies 1 meV per atom below the crystal, which counts as a tie, and has nearly the same volume.", "The relaxed crystal is itself among the listed phases, one from the Materials Project, and the Materials Project or the COD lists a sample in its space group.", "No lower state came from starting with parallel spins."]}, "run_times": {"relaxation_and_ground_state": ["r²SCAN single point, 2 runs (18 atoms): 37 s (36 k-points, spin-polarised) and 46 s (135 k-points, light settings) on 4 vCPUs (AMD EPYC).", "r²SCAN single point, 3 runs (18 atoms): from 21 s (135 k-points, spin-polarised, light settings) to 29 s (288 k-points) on 16 vCPUs (AMD EPYC), summing to 76 s.", "r²SCAN relaxation (18 atoms, 135 k-points, 6 steps): 41 s on 16 vCPUs (AMD EPYC).", "r²SCAN single point with band energies (18 atoms, 200 k-points, bands at 142 k-points): 39 s on 16 vCPUs (AMD EPYC).", "Together these used 47 vCPU-minutes."]}}